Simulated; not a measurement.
{"material": "amorphous As₈Se₆₄Te₂₈", "family": "selector and phase-change alloys", "design": {"base": "Se", "second": "Te", "second_percent": 28, "third": "As", "third_percent": 8, "fourth": null, "fourth_percent": 0}, "nominal_atomic_percent": {"As": 8.0, "Se": 64.0, "Te": 28.0}, "method": "One cell of this glass. A learned potential (a NEP) made a melt of about 100 atoms at 1400 K. The DFT code then cooled it on r²SCAN+rVV10's own forces, from 1200 to 300 K at 14 K/ps under 0.3 GPa, at Γ, with large-core PAW datasets, a cutoff of 300 eV, a smearing of 0.15 eV, steps of 10 fs and a loose convergence of the electrons. It then relaxed the atoms and the volume at 0 K, with its usual datasets. One cell's values scatter about the glass's. The load was chosen to bring six trial glasses near their measured densities when a learned potential cooled them. So fast a quench leaves more disorder than a real glass has, and the composition may really crystallise or unmix. The DFT code calculated the cells in r²SCAN+rVV10 at Γ, without spin. A cell counts as relaxed if no force is over 0.15 eV/Å. A learned potential proposes how the ions follow a strain or a field, and directions in which it slides are pinned. That can leave one cell's modulus a fifth too high. The moduli are Voigt's averages, an upper bound. Neighbours are counted within 0.4 Å of the sum of their covalent radii but not across four-membered rings, and their means are over the atoms. The mean bond length averages each kind of bond's median. The formation energy is from the elements' crystals, in the same build and at the same cutoff but on their own k-meshes, with no correction. The electrons' responses are plain r²SCAN's. ε∞ and the Born charges are by perturbation theory, on a shifted 2×2×2 mesh. The spectrum is the DFT code's, of independent electrons on a 2×2×2 mesh, with the empty bands raised by HSE06's shift. Tauc's line is fitted where α is 100,000 to 400,000 per cm. The index is at 1550 nm, from that spectrum alone. The index leaves out the defects' absorption, below the Tauc gap or under 0.25 eV in r²SCAN. From that cut up to the foot of the range of Tauc's fit, or to 0.2 eV above the cut if that is higher, ε₂ is capped by a curve of Tauc's form, (1 − cut/E)², which is scaled to meet the spectrum there, so that ε₂ falls to zero with no step. That shape is a choice. The cut, and the share of ε₂ that the cap keeps, are the whole glass's. A nearly gapless cell's index can be a fifth from the others'. In plain r²SCAN this cell's gap is 0.42 eV at Γ, but 0.34 eV on the spectrum's mesh, so a gap at Γ overstates its band gap.", "check_against_measurements": "None of these values has been checked against measurements.", "atoms_in_the_cell": {"As": 8, "Se": 64, "Te": 28}, "density_g_per_cm3": 4.687, "youngs_modulus_gpa": null, "mean_coordination": 2.12, "mean_bond_length_angstrom": 2.491, "formation_energy_ev_per_atom": 0.061, "static_dielectric_constant": 14.766, "refractive_index": 3.038, "tauc_gap_ev": 1.183, "bulk_modulus_gpa": null, "shear_modulus_gpa": null, "electronic_dielectric_constant": 10.08, "hse06_gap_between_levels_at_gamma_ev": 0.66, "failures": [], "structure_relaxed_by_dft": {"cubic_cell_side_angstrom": 14.841, "positions_angstrom": {"As": [[1.236, 12.783, 13.613], [5.047, 6.413, 12.472], [12.988, 3.384, 3.437], [3.673, 5.822, 6.169], [0.134, 8.352, 2.416], [2.803, 12.741, 6.36], [12.756, 9.123, 5.867], [10.74, 0.324, 6.497]], "Se": [[3.239, 1.304, 14.213], [5.512, 1.254, 3.031], [7.782, 1.708, 3.44], [8.328, 1.842, 14.775], [2.295, 5.82, 8.165], [9.581, 12.994, 0.596], [8.969, 11.982, 7.682], [10.869, 0.123, 4.056], [2.724, 6.109, 0.877], [11.048, 11.486, 10.562], [0.773, 10.448, 14.036], [8.95, 7.844, 11.4], [8.702, 13.954, 12.206], [14.423, 12.877, 9.438], [4.005, 0.033, 6.228], [7.271, 12.992, 2.844], [4.486, 7.538, 10.416], [3.123, 12.603, 0.294], [10.712, 5.698, 8.644], [3.288, 12.284, 4.011], [6.451, 12.319, 4.939], [11.662, 3.765, 5.388], [9.486, 4.265, 2.3], [2.196, 0.965, 2.738], [13.652, 1.504, 8.089], [10.115, 5.254, 4.357], [11.114, 1.939, 11.872], [11.118, 12.861, 7.171], [5.987, 3.261, 10.525], [4.45, 11.443, 7.425], [12.76, 13.584, 12.906], [6.133, 11.021, 1.972], [2.123, 10.311, 10.182], [10.556, 11.148, 3.782], [4.742, 3.773, 6.954], [5.241, 7.598, 6.762], [12.941, 0.499, 11.355], [9.247, 9.136, 0.743], [0.402, 4.128, 3.949], [8.346, 0.198, 6.704], [8.561, 14.646, 10.017], [8.841, 6.953, 14.73], [14.438, 2.518, 14.759], [5.018, 13.387, 11.693], [4.61, 3.276, 2.233], [10.523, 8.266, 6.239], [12.035, 9.12, 13.546], [3.717, 9.099, 3.038], [12.772, 5.689, 12.989], [14.413, 10.609, 3.245], [1.87, 12.631, 9.997], [7.676, 7.676, 3.647], [14.048, 7.032, 5.744], [1.302, 2.116, 13.16], [10.573, 5.617, 0.681], [13.249, 6.998, 3.349], [8.019, 10.811, 5.884], [9.816, 1.923, 9.977], [6.463, 4.38, 8.456], [5.626, 9.599, 10.55], [4.762, 3.024, 14.734], [7.886, 2.283, 5.721], [0.588, 7.49, 8.142], [13.35, 9.814, 8.112]], "Te": [[2.864, 7.386, 13.506], [14.34, 5.06, 0.013], [6.554, 0.051, 13.286], [7.86, 9.114, 9.463], [10.162, 8.598, 3.618], [10.27, 0.478, 0.603], [14.359, 14.095, 7.191], [12.37, 11.504, 2.02], [11.383, 9.087, 9.603], [4.729, 6.914, 2.218], [7.339, 6.471, 5.856], [1.002, 2.888, 8.46], [14.2, 13.97, 0.186], [4.778, 0.608, 8.561], [2.52, 9.646, 7.716], [14.066, 9.697, 12.17], [1.768, 8.179, 4.468], [13.304, 0.786, 3.878], [3.887, 4.294, 11.446], [1.763, 2.216, 4.953], [4.352, 11.443, 13.175], [12.985, 4.576, 9.215], [10.217, 10.86, 12.917], [14.151, 6.39, 10.875], [2.488, 1.129, 10.023], [9.071, 5.406, 10.571], [1.212, 13.471, 3.126], [6.85, 10.381, 14.522]]}}, "notes_on_the_results": {"why_null": "Values of youngs_modulus_gpa, bulk_modulus_gpa and shear_modulus_gpa that aren't known to be sound are left out."}, "run_times": ["melt and quench on a learned NEP in LAMMPS, and an anneal on PET-MAD-S 1.6, of which only 4 hot melts are used here, 6 runs (100 atoms): 993 to 1,330 s each on 4 vCPUs (AMD EPYC).", "r²SCAN+rVV10 dynamics in the DFT code, for one of a quench's four stages, 16 runs (100 atoms): 171 to 332 s each on one H100.", "r²SCAN+rVV10 relaxation, 4 runs (100 atoms): 336 to 581 s each on 8 vCPUs (Intel Xeon).", "r²SCAN optical spectrum and HSE06 levels in the DFT code, 4 runs (100 atoms): 133 to 342 s each on 16 vCPUs (AMD EPYC, Intel Xeon).", "r²SCAN+rVV10 elastic constants in the DFT code, with the ions' moves proposed by the learned potential PET-MAD-S 1.6, 4 runs (100 atoms): 253 to 561 s each on 16 vCPUs (AMD EPYC, Intel Xeon).", "r²SCAN response to a field in the DFT code, 4 runs (100 atoms): 24 to 31 s each on one H100.", "r²SCAN+rVV10 force constants in the DFT code, along moves proposed by the learned potential PET-MAD-S 1.6, 4 runs (100 atoms): 154 to 215 s each on 16 vCPUs (AMD EPYC)."]}